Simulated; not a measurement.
{"formula": "Sr2Ir2Zn", "space_group": "Immm", "property": "relaxed structure and formation energy", "method": {"name": "r²SCAN", "program": "dft", "known_error": "On alloys and other crystals with few anions or none in our tests, it missed measured formation enthalpies by 0.05 eV per atom and volumes by 1.5% on average. Its competing phases and elements may have used one too. Put on one zero, their energies agreed within 0.13 meV per atom in nine of ten, but about one magnetic run in fifty ended in another state."}, "notes": ["The values with spin–orbit coupling rest on a further run, with no atom moved and the spins started along c. All the others leave it out.", "The hull is built from a list of measured and predicted phases of these elements, in the same method. Most of those were relaxed by a learned potential and then loosely by DFT, which in a few left the potential's cell as it was.", "In our tests the cohesive energies of 22 transition metals missed by 0.4 eV per atom on average, and a compound carries its elements' errors in proportion.", "The states at the Fermi level are averaged over about 0.1 eV.", "The formation energy is relative to fcc Sr (ferromagnetic in r²SCAN, unlike the real metal; the moments lower it by about 8 meV per atom), fcc Ir and hcp Zn.", "Our list of phases has no other structure of this formula, so none was compared.", "The magnetic orders were compared without spin–orbit coupling, which is strong on Ir, and can change which is lowest."], "caution": "Some of these results are doubtful; see the notes after them.", "structure": {"cell": {"a": 4.42, "b": 5.356, "c": 9.619}, "sites": [["Sr", "4i", 0, 0, 0.3052], ["Ir", "4g", 0, 0.2609, 0], ["Zn", "2b", 0, 0.5, 0.5]], "relaxed_in": "r²SCAN", "before_relaxation": {"source": "a calculated one from the Alexandria database", "space_group": "Immm", "cell": {"a": 4.451, "b": 5.416, "c": 9.65}, "sites": [["Sr", "4i", 0, 0, 0.3044], ["Ir", "4g", 0, 0.2635, 0], ["Zn", "2b", 0, 0.5, 0.5]]}}, "values": {"formation_energy_eV_per_atom": -0.357, "energy_above_hull_meV_per_atom": 14, "cohesive_energy_eV_per_atom": 4.22, "band_gap_eV": 0.0, "states_at_fermi_level_per_eV_per_atom": 0.45, "unenhanced_sommerfeld_coefficient_mJ_per_K2_per_mol_of_atoms": 1.06, "density_g_per_cm3": 9.12, "volume_Å3_per_atom": 22.77, "magnetic_order": "ferromagnetic", "kind_of_order_is_decided_in_this_method": false, "net_moment_μB_per_formula_unit": 0.72, "formation_energy_with_spin_orbit_eV_per_atom": -0.352, "band_gap_with_spin_orbit_eV": 0.0, "states_at_fermi_level_with_spin_orbit_per_eV_per_atom": 0.51, "dimensions_of_bonding": 3, "is_polar": false, "nearest_neighbours_Å": {"Ir–Ir": 2.56, "Ir–Zn": 2.61, "Sr–Ir": 3.17}, "neighbours": {"Sr": "6 Ir (4 at 3.17 and 2 at 3.25 Å), 4 Zn (2 at 3.27 and 2 at 3.67 Å) and 5 Sr (4 at 3.63 and 1 at 3.75 Å)", "Ir": "2 Ir at 2.56 and 2.80 Å, 2 Zn at 2.61 Å and 6 Sr (4 at 3.17 and 2 at 3.25 Å)", "Zn": "4 Ir at 2.61 Å and 8 Sr (4 at 3.27 and 4 at 3.67 Å) [icosahedron]"}, "lowest_mixture_of_other_formulas": [{"formula": "Sr3Ir3Zn", "space_group": "Cmcm", "share_of_atoms": 0.875, "formation_energy_eV_per_atom": -0.37, "structure_is_from": "Alexandria"}, {"formula": "SrIrZn3", "space_group": "P4/nmm", "share_of_atoms": 0.125, "formation_energy_eV_per_atom": -0.379, "structure_is_from": "OQMD"}], "energy_above_that_mixture_meV_per_atom": 14}, "notes_on_the_results": {"notes": ["DFT reaches this structure both by itself and after a learned potential has taken the relaxation's first steps. No distortion of lower symmetry was looked for, except any that an order of spins or orbitals brings, so the crystal may be unstable against one.", "The magnetic order is undecided, since the lowest states are too close to rank with confidence. DFT often gives a metal weak moments that the real one lacks, so this one's may not be real.", "Spin–orbit coupling takes its largest spin moment from 0.40 to 0.19 μB."]}, "run_times": {"relaxation_and_ground_state": ["The learned potential PET-MAD, first guess at the structure, which DFT may not use (5 atoms): 14 s on 4 vCPUs (Intel Xeon).", "r²SCAN single point, 15 runs: from 3 s (5 atoms, 300 k-points, light settings) to 28 s (10 atoms, 192 k-points, spin-polarised, light settings) on 4 vCPUs, summing to 3.2 min.", "r²SCAN single point (10 atoms, 192 k-points, spin-polarised, light settings): 9 s on 16 vCPUs (AMD EPYC).", "r²SCAN single point (10 atoms, 480 k-points, spin-polarised): 4 s on one H100 GPU.", "r²SCAN relaxation, 2 runs (5 atoms, spin-polarised): 25 s (128 k-points, 5 steps) and 34 s (320 k-points, 10 steps) on 4 vCPUs.", "r²SCAN relaxation, 2 runs (10 atoms, spin-polarised): 4 s (480 k-points, 3 steps) and 4 s (192 k-points, 5 steps) on one H100 GPU.", "r²SCAN single point (5 atoms, 300 k-points, spin-polarised, light settings): 45 s on 4 vCPUs (Intel Xeon 6975P-C).", "r²SCAN single point with band energies (5 atoms, 960 k-points, bands at 326 k-points, spin-polarised): 16 s on 16 vCPUs (AMD EPYC).", "r²SCAN single point with density of states (5 atoms, 147 k-points, 1,176-point k-mesh for the density of states, spin-polarised): 32 s on 4 vCPUs (Intel Xeon Platinum 8488C).", "r²SCAN+SOC single point with density of states (5 atoms, 147 k-points, 1,176-point k-mesh for the density of states): 3.2 min on 4 vCPUs (Intel Xeon 6975P-C).", "Together these used 43 vCPU-minutes and 11 s of an H100."]}}